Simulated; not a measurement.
{"formula": "Ta5Sb4", "space_group": "I4/m", "property": "electric field gradients and quadrupole couplings", "method": {"name": "r²SCAN", "program": "dft", "known_error": "In our tests on 74 crystals, 83 quadrupole couplings of various elements lay typically 10% from the measured ones, and within 25% four times in five, though small ones can be far off."}, "notes": ["The gradients are for atoms at rest. Vzz is the tensor's principal value of largest size. A coupling is the size of eQVzz/h, for the isotope's tabulated quadrupole moment Q (Stone, IAEA, INDC(NDS)-0833, 2021). A site's number counts its element's sites in the structure's order.", "Spin–orbit coupling is left out, which can move the gradients at and beside Ta and Sb. In our tests it moved some heavy elements' by next to nothing, and Bi's in Bi₂Se₃ by over half."], "caution": "Some of these results are doubtful; see the notes after them.", "values": {"sites": {"Ta1": {"Vzz_1e21_V_per_m2": -13.4, "asymmetry": 0.0, "isotope": "181Ta", "quadrupole_coupling_size_MHz": 1028, "highest_NQR_line_MHz": 220}, "Ta2": {"Vzz_1e21_V_per_m2": -12.4, "asymmetry": 0.04, "isotope": "181Ta", "quadrupole_coupling_size_MHz": 947, "highest_NQR_line_MHz": 203}, "Sb": {"Vzz_1e21_V_per_m2": -14.6, "asymmetry": 0.52, "Vzz_axis": "at right angles to c (towards a neighbouring Ta)", "isotope": "121Sb", "quadrupole_coupling_size_MHz": 191, "highest_NQR_line_MHz": 54.8}}}, "structure": {"cell": {"a": 10.311, "c": 3.565}, "sites": [["Ta", "2a", 0, 0, 0], ["Ta", "8h", 0.3125, 0.3729, 0], ["Sb", "8h", 0.0535, 0.2941, 0]], "relaxed_in": "r²SCAN", "starting_structure": "a measured one from the Crystallography Open Database"}, "ground_state": {"method": "r²SCAN", "program": "dft", "energy_above_hull_meV_per_atom": 0, "magnetic_order": "none"}, "notes_on_the_results": {"notes": ["By Löwdin's projections, Sb's p orbital along the axis of Vzz holds 1.24 electrons, and the two across it 1.11 each on average. These counts move charge from anions to cations, so they compare only between sites with like neighbours, and to about 0.03 electron. So small an imbalance says little about the gradient.", "At Ta1 and Ta2, a coarser mesh of k-points may change the gradient by up to a quarter, or by 0.04 × 10²¹ V/m² where it is small.", "The remaining notes are on the crystal's structure and ground state.", "Learned potentials relaxed some other structures of this formula and put them higher, and DFT didn't calculate them, so one may still be lower."]}, "run_times": {"this_property": ["r²SCAN single point with electric field gradients, 2 runs (9 atoms): 11 s (1,029 k-points) and 22 s (2,187 k-points) on 16 vCPUs.", "r²SCAN single point (9 atoms, 648 k-points): 5 s on 16 vCPUs (AMD EPYC).", "Together these used 10 vCPU-minutes."]}}